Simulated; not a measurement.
{"formula": "Cs2Ag2PaSe4", "space_group": "C2/m", "property": "band gap", "method": {"name": "HSE06, without phonons or spin–orbit coupling", "program": "dft", "known_error": "We have no test on such magnets, and in our tests on four magnetic dioxides of actinides HSE06 missed the measured gap by 0.3 eV on average."}, "notes": ["Whether the gap is direct is judged in the zone of the magnetic cell, which is twice as large as the crystal's primitive cell and folds its bands.", "Spin–orbit coupling, which is left out, splits a partly filled f shell, and may change this gap markedly.", "The remaining notes are on the crystal's structure and ground state.", "Few compounds of Pa have been made, so a missing competing phase is likelier than usual.", "A partly filled 5f shell has several states in r²SCAN, and a calculation can end in one that is up to 0.1 eV per atom above the lowest, with another gap and another ranking of the magnetic orders.", "r²SCAN puts the filled 5f levels of protactinium too high and the empty ones too low, so the real gap may be much wider than r²SCAN's.", "r²SCAN+rVV10 can choose the wrong magnetic order, or give one to a crystal that really has none."], "caution": "The crystal's structure or ground state is in some doubt; see the notes after the results.", "values": {"band_gap_eV": 2.01, "gap_type": "direct", "least_direct_gap_eV": 2.01, "band_gap_with_spin_orbit_eV": null}, "structure": {"cell": {"a": 15.664, "b": 4.31, "c": 8.422, "beta": 108.76}, "sites": [["Cs", "4i", 0.1364, 0, 0.5688], ["Ag", "4i", 0.3173, 0, 0.0165], ["Pa", "2a", 0, 0, 0], ["Se", "4i", 0.19, 0, 0.1803], ["Se", "4i", 0.4864, 0, 0.2245]], "relaxed_in": "r²SCAN+rVV10", "starting_structure": "a calculated one from the Alexandria database"}, "ground_state": {"method": "r²SCAN+rVV10", "program": "dft", "energy_above_hull_meV_per_atom": 0, "band_gap_eV": 0.8, "band_gap_with_spin_orbit_eV": 0.64, "magnetic_order": "antiferromagnetic"}, "notes_on_the_results": {"notes": ["HSE06 with spin–orbit coupling isn't set up here for magnets. The change that the coupling makes in r²SCAN+rVV10 would leave a gap of 1.85 eV, but what it does to this partly filled shell there needn't hold in HSE06.", "The remaining notes are on the crystal's structure and ground state.", "The ground state's moments on protactinium are the spins alone, without the orbital moments that spin–orbit coupling brings. The real moments on protactinium, and their order, may be quite different, or they may vanish.", "The ground state's band edges weren't searched for again with spin–orbit coupling, so its gap with that may be too wide."]}, "run_times": {"this_property": ["HSE06 single point with band energies, 2 runs (18 atoms, 18 k-points, bands at 9 k-points, spin-polarised): 10 to 20 min each on 32 vCPUs.", "PBEsol+U single point, 2 runs (18 atoms, 8 k-points, spin-polarised): 39 s to 8.6 min each on 4 vCPUs (Intel Xeon).", "PBEsol+U search for the lowest filling of the orbitals (18 atoms, 8 k-points, spin-polarised, light settings): 5.4 min on 4 vCPUs (Intel Xeon).", "Together these used 17 vCPU-hours."]}}